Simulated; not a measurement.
{"formula": "ScPdAuSn", "space_group": "F-43m", "property": "plasma frequency and Fermi velocity", "method": {"name": "r²SCAN", "program": "The DFT code and BoltzTraP2 26.3.1", "known_error": "In our tests on 28 metals, its plasma frequencies missed the measured ones by 13% in the median and were mostly too high, most of all in the magnets Fe and FeSn, at 1.7 and 2.6 times the measured."}, "notes": ["BoltzTraP2 interpolated the bands from 256 irreducible k-points. The sums over the Fermi surface are at 300 K, without spin–orbit coupling. The plasma frequency is Drude's, unscreened. All electrons are taken to have one mean free path λ, which isn't calculated. Correlations that make electrons heavier are left out."], "structure": {"cell": {"a": 6.656}, "sites": [["Sc", "4a", 0, 0, 0], ["Pd", "4c", 0.25, 0.25, 0.25], ["Au", "4d", 0.75, 0.75, 0.75], ["Sn", "4b", 0.5, 0.5, 0.5]], "relaxed_in": "r²SCAN", "starting_structure": "a calculated one from the Alexandria database"}, "values": {"plasma_frequency_eV": 5.15, "rms_fermi_velocity_1e5_m_per_s": 7.04, "resistivity_times_mean_free_path_1e-16_ohm_m2": 13.5}, "ground_state": {"method": "r²SCAN", "program": "dft", "energy_above_hull_meV_per_atom": 92, "magnetic_order": "none"}, "notes_on_the_results": {"notes": ["On their own k-mesh, these sums have 0.38 states per eV and atom at the Fermi level."]}, "run_times": {"this_property": ["r²SCAN single point with band energies, 5 runs (4 atoms, 9×9×9 k-mesh): from 7 s (bands at 45 k-points) to 21 s (bands at 320 k-points) on 4 vCPUs (AMD EPYC), summing to 70 s.", "BoltzTraP2, band interpolation and Boltzmann transport, 3 runs (4 atoms, 4 bands): from 8 s (45 irreducible k-points) to 11 s (256 irreducible k-points) on 4 vCPUs (AMD EPYC), summing to 28 s.", "Together these used 6.5 vCPU-minutes."]}}